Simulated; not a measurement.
{"formula": "Ag3Ni2F7", "space_group": "I4/mmm", "property": "infrared spectrum", "method": {"name": "r²SCAN+U (U = 2.4 eV on Ni), from the harmonic vibrations at Γ and the Born charges, with those charges from Berry phases, and with the electronic permittivity in HSE06", "program": "dft", "known_error": "In our tests of r²SCAN on 200 measured infrared and Raman lines of 41 crystals, half of the frequencies were within 1.6% and nine in ten within 7%, soft ones worst, but no intensity was compared with a measurement; none of those tests was on a magnet."}, "notes": ["In our tests HSE06's electronic permittivity was 5% below the measured one in MnO, and 7 to 25% below PBEsol+U's in four oxides.", "By symmetry, the optical modes are 4A1g + B1g + 5Eg, seen in Raman spectra alone; 5A2u + 6Eu, seen in infrared spectra alone; and B2u, seen in neither.", "Only a few kinds of bond are examined in naming a mode's motion, so it may also stretch others.", "The magnetic order has less symmetry than the atoms, and the modes are averaged over its domains, so any splitting that it causes is left out.", "The lines are at their harmonic, transverse frequencies. Stability away from Γ wasn't calculated. Intensities are areas, averaged over directions and for a mole of the formula as it's written. A relative one has the largest as 100, and is null where symmetry forbids the line. Brackets give the direction of the field that is absorbed. Only the main shares of the kinetic energy are given.", "The remaining notes are on the crystal's structure and ground state.", "In our tests on five chlorides and bromides, the gap in r²SCAN with a U was up to 1.5 eV too narrow. We have tested no fluoride, whose gap may be several eV too narrow.", "r²SCAN+U can choose the wrong magnetic order, or give one to a crystal that really has none."], "structure": {"cell": {"a": 3.945, "c": 19.953}, "sites": [["Ag", "2a", 0, 0, 0], ["Ag", "4e", 0, 0, 0.1868], ["Ni", "4e", 0, 0, 0.4003], ["F", "2b", 0, 0, 0.5], ["F", "4e", 0, 0, 0.3011], ["F", "8g", 0, 0.5, 0.0971]], "relaxed_in": "r²SCAN+U (U = 2.4 eV on Ni)", "starting_structure": "a calculated one from the Alexandria database"}, "values": {"infrared_active_lines": 11, "strongest_line_cm-1": 510, "its_intensity_km_per_mol": 705, "total_intensity_km_per_mol": 2390, "highest_polar_longitudinal_frequency_cm-1": 557, "lines": [{"frequency_cm-1": 34, "symmetry": "Eg", "relative_intensity": null, "raman_active": true, "kinetic_energy": "Ag 82%"}, {"frequency_cm-1": 41, "symmetry": "Eu (⊥ c)", "relative_intensity": 3, "raman_active": false, "kinetic_energy": "Ag 93%"}, {"frequency_cm-1": 58, "symmetry": "Eu (⊥ c)", "relative_intensity": 46, "raman_active": false, "kinetic_energy": "Ag 45%, F 41%"}, {"frequency_cm-1": 83, "symmetry": "Eg", "relative_intensity": null, "raman_active": true, "kinetic_energy": "F 52%, Ni 30%, Ag 18%"}, {"frequency_cm-1": 85, "symmetry": "A2u (∥ c)", "relative_intensity": 4, "raman_active": false, "kinetic_energy": "Ag 89%"}, {"frequency_cm-1": 103, "symmetry": "Eu (⊥ c)", "relative_intensity": 0, "raman_active": false, "kinetic_energy": "F 85%"}, {"frequency_cm-1": 111, "symmetry": "Eg", "relative_intensity": null, "raman_active": true, "kinetic_energy": "F 94%"}, {"frequency_cm-1": 111, "symmetry": "A1g", "relative_intensity": null, "raman_active": true, "kinetic_energy": "Ag 97%"}, {"frequency_cm-1": 137, "symmetry": "A2u (∥ c)", "relative_intensity": 16, "raman_active": false, "kinetic_energy": "Ag 52%, F 31%, Ni 18%"}, {"frequency_cm-1": 141, "symmetry": "Eu (⊥ c)", "relative_intensity": 1, "raman_active": false, "kinetic_energy": "F 100%"}, {"frequency_cm-1": 153, "symmetry": "B2u", "relative_intensity": null, "raman_active": false, "kinetic_energy": "F 100%"}, {"frequency_cm-1": 154, "symmetry": "B1g", "relative_intensity": null, "raman_active": true, "kinetic_energy": "F 100%"}, {"frequency_cm-1": 178, "symmetry": "A1g", "relative_intensity": null, "raman_active": true, "kinetic_energy": "F 50%, Ni 50%"}, {"frequency_cm-1": 194, "symmetry": "Eg", "relative_intensity": null, "raman_active": true, "kinetic_energy": "F 62%, Ni 38%"}, {"frequency_cm-1": 208, "symmetry": "Eu (⊥ c)", "relative_intensity": 68, "raman_active": false, "kinetic_energy": "F 64%, Ni 35%"}, {"frequency_cm-1": 244, "symmetry": "A2u (∥ c)", "relative_intensity": 31, "raman_active": false, "kinetic_energy": "F 60%, Ni 39%"}, {"frequency_cm-1": 296, "symmetry": "A1g", "relative_intensity": null, "raman_active": true, "kinetic_energy": "F 70%, Ni 27%"}, {"frequency_cm-1": 436, "symmetry": "A2u (∥ c)", "relative_intensity": 52, "raman_active": false, "kinetic_energy": "F 88%", "motion": "stretches Ni–F"}, {"frequency_cm-1": 452, "symmetry": "A1g", "relative_intensity": null, "raman_active": true, "kinetic_energy": "F 78%, Ni 22%", "motion": "stretches Ni–F"}, {"frequency_cm-1": 497, "symmetry": "A2u (∥ c)", "relative_intensity": 18, "raman_active": false, "kinetic_energy": "F 92%", "motion": "stretches Ni–F"}, {"frequency_cm-1": 509, "symmetry": "Eg", "relative_intensity": null, "raman_active": true, "kinetic_energy": "F 81%, Ni 19%", "motion": "stretches Ni–F"}, {"frequency_cm-1": 510, "symmetry": "Eu (⊥ c)", "relative_intensity": 100, "raman_active": false, "kinetic_energy": "F 81%, Ni 19%", "motion": "stretches Ni–F"}]}, "ground_state": {"method": "r²SCAN+U", "program": "dft", "energy_above_hull_meV_per_atom": 32, "magnetic_order": "antiferromagnetic"}, "notes_on_the_results": {"notes": ["The Born charges, as means over directions and each element's atoms, are 1.44 for Ag, 2.18 for Ni and −1.24 for F. A line's dipole needn't follow from the mean Born charges, since their principal values run from −1.70 to −0.99 for F."]}, "run_times": {"this_property": ["r²SCAN+U finite-difference Γ-point phonons with their ground state (24 atoms, 48 k-points, spin-polarised): 5.1 min on 16 vCPUs (AMD EPYC).", "r²SCAN+U single point with Berry-phase polarisation, 17 runs (24 atoms, 6×6×6 k-mesh, spin-polarised): 29 s to 2.4 min each on 16 vCPUs, summing to 21 min.", "HSE06 single point (24 atoms, 24 k-points, spin-polarised): 58 s on 16 vCPUs (AMD EPYC).", "HSE06 DFPT permittivity and Born charges with their ground state (24 atoms, 24 k-points, further k-points of its own for the field's response, spin-polarised): 8.3 min on 32 vCPUs (AMD EPYC).", "Together these used 12 vCPU-hours."]}}